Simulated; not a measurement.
{"formula": "FeF2", "space_group": "P4_2/mnm", "property": "band gap and magnetic moments under pressure", "method": {"name": "r²SCAN+U (U = 2.5 eV on Fe), from cells of slightly less and more volume with the shape and atoms relaxed, at 0 K", "program": "dft", "known_error": "In our tests of r²SCAN on nine mostly stiff crystals without moments, the gap's dE/d ln V was on average 1.0 eV from the measured one and its dE/dP 7 meV per GPa, though a soft crystal's error per GPa can be many times that, and those tests say nothing of a magnet's slopes."}, "notes": ["The remaining notes are on the crystal's structure and ground state.", "In our tests on five chlorides and bromides, the gap in r²SCAN with a U was up to 1.5 eV too narrow. We have tested no fluoride, whose gap may be several eV too narrow.", "r²SCAN+U can choose the wrong magnetic order, or give one to a crystal that really has none."], "caution": "The crystal's structure or ground state is in some doubt; see the notes after the results.", "values": {"gap_slope_with_pressure_meV_per_GPa": 17.8, "gap_slope_with_log_volume_eV": -1.91, "least_direct_gap_slope_with_log_volume_eV": -1.81, "log_moment_slope_with_log_volume": 0.06, "hydrostatic_bulk_modulus_GPa": 107}, "measured": ["The measured bulk modulus is 103.7 GPa, at 298 K, from the elastic constants (quoted by López-Moreno et al., Physical Review B, 2012).", "Crystals usually soften as they warm, so a modulus that is measured at room temperature tends to lie below the true one at 0 K.", "Measured: bulk modulus 100 GPa."], "structure": {"cell": {"a": 4.705, "c": 3.322}, "sites": [["Fe", "2a", 0, 0, 0], ["F", "4f", 0.3006, 0.3006, 0]], "relaxed_in": "r²SCAN+U (U = 2.5 eV on Fe)", "starting_structure": "a measured one from the Crystallography Open Database"}, "ground_state": {"method": "r²SCAN+U", "program": "dft", "energy_above_hull_meV_per_atom": 0, "band_gap_eV": 2.93, "magnetic_order": "antiferromagnetic"}, "notes_on_the_results": {"notes": ["With 2% less and more volume (steps of 0.02 in ln V), and the shape and atoms relaxed, in the same magnetic order, the pressure changes by +2.23 and −2.04 GPa, which is a bulk modulus of 107 GPa. Each 1% of volume changes a by 0.41% and c by 0.19%.", "The r²SCAN+U gap changes by +39 meV when squeezed and by −37 meV when stretched, so dE/d ln V is −1.91 eV and dE/dP is 17.8 meV per GPa.", "The least direct gap changes by +38 meV when squeezed and by −35 meV when stretched, so its dE/d ln V is −1.81 eV and its dE/dP is 16.9 meV per GPa.", "The integral of the spin density's size, which is 1.29 μB per atom, changes by −0.12% when squeezed and by +0.11% when stretched, so d ln m/d ln V is 0.06.", "The remaining notes are on the crystal's structure and ground state.", "Only estimates put some other structures of this formula higher, so one may still be lower. They rest partly on a stored DFT result in the DFT code's r²SCAN+U+rVV10, shifted by a fit to the scale of the DFT code's r²SCAN+U, and partly on a structure that a learned potential relaxed, and DFT didn't."]}, "run_times": {"this_property": ["r²SCAN+U relaxation in a fixed cell, 5 runs (6 atoms, 504 k-points, spin-polarised): from 6 s (1 step) to 13 s (3 steps) on 16 vCPUs (AMD EPYC), summing to 45 s.", "r²SCAN+U single point with band energies, 3 runs (6 atoms, 504 k-points, spin-polarised): from 9 s (bands at 61 k-points) to 11 s (bands at 78 k-points) on 4 vCPUs (AMD EPYC), summing to 30 s.", "Together these used 14 vCPU-minutes."]}}